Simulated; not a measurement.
{"formula": "YMgPdGa", "space_group": "F-43m", "property": "optical response and colour of a metal", "method": {"name": "r²SCAN", "program": "dft", "known_error": "In our tests on 21 metals, its reflectance near 633 nm missed the measured one by 4 percentage points in the median, but by 19 to 28 in copper, TiN and AuAl₂, and in an earlier test by 38 in VN."}, "notes": ["The spectrum is that of independent particles, without local fields or spin–orbit coupling. The free electrons' damping isn't calculated, but taken as 0.1 eV. The transitions between bands are smeared by 0.1 eV, and their lifetimes, which would smooth peaks and dips, are left out.", "A reflectance is a flat surface's at normal incidence, and the colour is that of its mirror reflection in daylight. They and ε are means over polarisations. The film is free-standing and has that mean ε, and the sunlight is AM1.5G. The sphere is far smaller than the wavelength, and a value for a range is a mean over photon energy. The dip is the lowest clear local minimum from 390 to 750 nm, and its place is only rough.", "The lowest plasmon is taken as the first energy at which ε₁ rises through zero with an ε₂ under 2, or under 5 if that zero is sharp. The strongest peak of energy loss can lie far higher. Over 8 eV ε₁ often grazes zero, so the plasmon can be many eV wide, and another zero could have counted. Its energy hasn't been tested against measurement."], "values": {"unscreened_plasma_energy_of_free_electrons_eV": 5.6, "lowest_plasmon_eV": 12.44, "interband_onset_eV": null, "reflectance_percent": {"450 nm": 43, "550 nm": 36, "633 nm": 50, "650 nm": 55}, "permittivity_at_633_nm": {"ε1": -3.5, "ε2": 7.2}, "dip_in_reflectance": {"wavelength_nm": 530, "reflectance_percent": 36}, "interband_ε2": {"0.5 eV": 45, "0.75 eV": 41, "1 eV": 28, "1.25 eV": 21, "1.5 eV": 13, "2 eV": 6.9, "3 eV": 13, "5 eV": 7.8}, "plasmonic_quality_−ε1/ε2_at_633_nm": 0.48, "colour_CIELAB": {"L*": 69, "a*": 10, "b*": -4, "C*": 11}, "sunlight_absorbed_by_an_opaque_piece_percent": 39, "daylight_through_a_10_nm_film_percent": 46, "absorption_of_a_small_sphere_in_water_um2_per_um3": {"400 to 700 nm": 22, "700 to 1350 nm": 5.8}, "mean_interband_ε2_from_800_to_2500_nm": 30}, "structure": {"cell": {"a": 6.781}, "sites": [["Y", "4a", 0, 0, 0], ["Mg", "4b", 0.5, 0.5, 0.5], ["Pd", "4c", 0.25, 0.25, 0.25], ["Ga", "4d", 0.75, 0.75, 0.75]], "relaxed_in": "r²SCAN", "starting_structure": "a calculated one from the Alexandria database"}, "ground_state": {"method": "r²SCAN", "program": "dft", "energy_above_hull_meV_per_atom": 97, "magnetic_order": "none"}, "notes_on_the_results": {"notes": ["The mean ε₁ first rises through zero at 2.15 eV, but with an ε₂ of 7.8 that is too damped to count as a plasmon. The lowest zero that is sharp, or has little loss, is the plasmon at 12.44 eV.", "Up to 8 eV, the mean ε₂ of the transitions between bands has local peaks of 48 at 0.6 eV, 13 at 3.0 eV and 10 at 5.4 eV. It is already over 1 at 0.3 eV, the lowest energy that is looked at, so no onset is given. A clear window, in which it stays under 1 just above the plasmon, is looked for only where the plasmon lies under 5 eV.", "Between 0.5 and 5 eV, a small sphere of it in water absorbs with its most prominent peak at 1.98 eV, where its cross-section for each volume is 29 μm² per μm³ and ε is −3.1 + 7.2i. By 5 eV that cross-section has risen further, to 62. The sphere's plasmon needs ε₁ near −3.5 and a small ε₂."]}, "run_times": {"this_property": ["r²SCAN single point with independent-particle optics (4 atoms, 9×9×9 k-mesh, 61 bands, k·p interpolation between the k-points): 39 s on 4 vCPUs (Intel Xeon)."]}}